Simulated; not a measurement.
{"formula": "LaMgSi", "space_group": "Pnma", "property": "orbital make-up of the electronic states", "method": {"name": "r²SCAN, with Löwdin's projections of the states", "program": "our DFT code", "known_error": "In our tests on 61 crystals, our DFT code and VASP agreed within 0.05 eV on a centre and 1 point on a share nine times in ten, but another choice of orbitals often changes a share by 10 to 60% of itself, and typically moves a centre by 0.1 eV, or by 0.3 for an early metal's d and 0.7 for a metal's p."}, "notes": ["Our DFT code projects the states on free atoms' orbitals, made orthogonal by Löwdin's method, and our own script averages over energy, so counts and shares are approximate.", "A shell's centre is the mean energy of the middle 80% of its filled states, over all its element's atoms, and its marks are the means around their 10% and 90% points. Its count includes its share of the bonds, so a formally empty shell has one too.", "Energies are from the Fermi level, and states are counted down to −12 eV, or −17 for La 5d and Si 3p. A shell may have gaps between its marks, so its centre is a mean and needn't be a level. Weight in a distant band can pull a mark far out, and the centre too.", "Densities of states are of both spins, and are converged to about 5%, except beside narrow peaks and in dips. Those at the Fermi level are averaged over about 0.1 eV, so beside a steep edge they take in its tail.", "The rest of the states lies in shells that aren't named, such as most elements' outer s, or in no orbital, as between the atoms. Most metals' empty p shells aren't projected on, so their neighbours' counts and shares take in part of that weight.", "The d shell of La is wide enough to take in part of the neighbours' states, so its weight in the filled states and at the Fermi level can be too high.", "The f shell of La is empty in the free atom, so its count is mixed in from other states, and its weight in the filled states and at the Fermi level depends much on the projection."], "caution": "The crystal's structure or ground state is in some doubt; see the notes after the results.", "structure": {"cell": {"a": 7.518, "b": 4.393, "c": 8.877}, "sites": [["La", "4c", 0.0207, 0.25, 0.1745], ["Mg", "4c", 0.141, 0.25, 0.5573], ["Si", "4c", 0.2757, 0.25, 0.8855]], "relaxed_in": "r²SCAN", "starting_structure": "a calculated one from the Alexandria database"}, "values": {"filled_shells": {"La 5d": {"electrons_per_atom": 2.4, "centre_eV": -1.99, "lower_mark_eV": -6.0, "upper_mark_eV": -0.2}, "La 4f": {"electrons_per_atom": 0.1, "centre_eV": -1.61, "lower_mark_eV": -4.2, "upper_mark_eV": -0.3}, "Si 3p": {"electrons_per_atom": 3.5, "centre_eV": -2.25, "lower_mark_eV": -3.9, "upper_mark_eV": -1.2}}, "states_at_the_fermi_level_per_eV_per_atom": 0.48, "mean_states_per_eV_per_atom_in_ranges_from_the_fermi_level": {"−1.5 to 0 eV": 0.43, "−0.3 to 0 eV": 0.48, "0 to 0.3 eV": 0.82, "0 to 1.5 eV": 0.72}, "shares_at_the_fermi_level_percent": {"La 5d": 72, "Si 3p": 9, "La 4f": 4, "the rest": 15}, "states_at_the_fermi_level_per_eV_per_atom_of_its_element": {"La 5d": 1.03, "La 4f": 0.055, "Si 3p": 0.13}}, "ground_state": {"method": "r²SCAN", "program": "our DFT code", "energy_above_hull_meV_per_atom": 34, "magnetic_order": "none"}, "notes_on_the_results": {"notes": ["Within 1.5 eV of the Fermi level the density of states, per eV and atom and averaged over about 0.1 eV, is highest (1.09) at the upper end of that range. Within 1.5 eV of the Fermi level it is lowest (0.099) at −0.85 eV.", "The remaining notes are on the crystal's structure and ground state.", "Another structure of this formula, one from Alexandria in space group I4/mmm, lies 10 meV per atom below the crystal."]}, "run_times": {"this_property": ["Our DFT code, r²SCAN single point with density of states (12 atoms, 160 k-points, 1,080-point k-mesh for the density of states): 23 s on 16 vCPUs (AMD EPYC)."]}}